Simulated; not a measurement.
{"fragment": "Al(CH3O)(CH3)", "formula": "AlC2H6O", "face": "D0₂₃-ZrAl₃(110)", "about": "Part of a network of reactions for the thermal atomic layer deposition of ZrAl3 on itself. The slab was cut from the crystal at rev-vdW-DF2's lattice (a = 4.007, c = 17.296 Å), and is 8.6 Å thick, with its lowest 57% of atoms held and Al outermost. In rev-vdW-DF2 it had the lowest surface energy of 26 endings of 5 low-index faces that aren't polar, each in its smallest cell, at chemical potentials midway between those of the film's equilibria with its two neighbouring solids. In rev-vdW-DF2's tests of this slab with Cl, CO and an adatom, a finer k-mesh than the energies' moved an energy of adsorption by up to 0.03 eV (1.9%), a wider cell (where the site was the same) by 0.01 eV (0.7%), and more held layers by 0.05 eV (3.6%), where the percentages are of those energies' mean size. The film is taken to be this form of the crystal, though it may grow in another, or be amorphous.", "method": "Plane-wave PAW DFT. rev-vdW-DF2 made the structures and vibrations, from starts that learned potentials proposed, and r²SCAN+rVV10, optB88-vdW and RPBE are single points on those structures. optB88-vdW is close kin to rev-vdW-DF2, so their agreement shows little, and RPBE has no dispersion, so it binds large fragments too weakly. A star marks what is adsorbed. Each fragment is alone in its cell on a clean face, where a film that grows is crowded and rough. Energies are electronic, with no zero-point energy unless they say so. The slab is Al66Zr18, with its lowest 48 atoms held, in a cell of 1.47 nm² by 25 Å, with a dipole correction. Its k-mesh is 2×2 shifted for structures and 3×3 shifted for energies, which are extrapolated from a Gaussian smearing of 0.2 eV. Each energy had a search for lower electronic states. rev-vdW-DF2's also tested for a magnet, and the other methods have spin only where it found one. Free molecules and solids were relaxed in rev-vdW-DF2 too, in cells and meshes of their own, and each method has one cutoff for them and the slab. Atoms count as bonded within 1.22 times the sum of their covalent radii plus 0.1 Å, and hollows of different stacking aren't told apart. Wavenumbers are with the slab held still, so by the reduced mass the stretch of a bond to one of its atoms is too low, by up to about half where that atom is much the lighter.", "search": "The learned potential PET-MAD relaxed 112 starts, which were made by docking it at random sites. It then tried 64 changes to the lowest. Another learned potential relaxed 144 more starts. DFT relaxed 4 of the proposed structures.", "known_errors": ["Against 9 binding energies of H, O and small molecules on Ru, Rh and Ir, derived from measurements, the mean absolute error was 0.33 eV (29% of the mean size) in rev-vdW-DF2, 0.49 (43%) in r²SCAN+rVV10, 0.33 (29%) in optB88-vdW and 0.29 (25%) in RPBE. In rev-vdW-DF2, all of them were too strong. RPBE's error is mostly that of NH₃ and two alkanes, which it binds too weakly or not at all. In rev-vdW-DF2, 7 differences between them of over 0.2 eV (0.61 on average) were 25% off, and 100% had the right sign. So rev-vdW-DF2 missed our pass mark (0.2 eV and 25%, with differences under 50% off and 85% right in sign). Trends between faces are barely tested. No measured case had a halogen, a precursor or a large ligand, or was on Mo or a compound.", "In all 26 whole reactions that were checked against tabulated enthalpies (of metal halides, carbonyls and RuO₄), all four methods put the way from the gaseous precursor to the film too far uphill, by a mean 1.6 to 1.9 eV a molecule (47% to 57% of the mean size). Their spread doesn't show this error, and how it's shared among the steps is unknown.", "A random 75 early fragments were searched again, about three times as hard and from another seed. In rev-vdW-DF2 that found a state over 0.1 eV lower (3% of a mean formation energy) in 6 of them, by at most 0.8 eV. The larger ones among them had had about 50 to 65 starts on PET-MAD, where later ones have 112."], "first_starts_that_became_something_else_on_PET-MAD": {"Al(CH3)* + CH3O*": 3, "Al(CH3O)* + CH3*": 1}, "formation_energy_eV": {"reaction": "Al(solid) + 2 CH4(g) + H2O(g) → Al(CH3O)(CH3)* + 2 H2(g)", "rev-vdW-DF2": -0.66, "r²SCAN+rVV10": -0.6, "optB88-vdW": -0.87, "RPBE": 0.23, "range": "1.10 eV, 186% of their mean size (0.27 eV without RPBE)", "signs": "differ, but only by RPBE's"}, "in_rev-vdW-DF2": {"bonded": "Al to 4 Al and 1 Zr; O to 1 Al", "bonds_to_the_slab_Å": {"Al1–Zr(s)": [2.82], "Al1–Al(s)": [2.87, 2.93, 3.06, 3.15], "O10–Al(s)": [1.88]}, "own_bonds_Å": {"Al1–C2": 1.97, "Al1–O10": 1.87, "C6–O10": 1.44}, "bader_charge_e": -0.47, "bader_charges_e": {"Al1": 1.21, "C2": -0.72, "C6": 0.47, "O10": -1.47}, "work_function_eV": {"clean": 4.21, "with_it": 3.94}, "d_band_centre_of_the_bonded_atoms_when_clean_eV": 1.24, "largest_move_of_a_slab_atom_Å": 0.19, "poses_and_their_eV_above_it_on_the_structures_mesh": [["Al to 4 Al and 1 Zr; O to 1 Al", 0.0], ["Al to 3 Al and 1 Zr; O to 1 Al", 0.08]], "structure_Å": "Al1 0.00 0.00 1.32; C2 -0.86 -0.21 3.08; H3 -0.75 0.71 3.69; H4 -1.93 -0.42 2.99; H5 -0.40 -1.04 3.65; C6 2.62 0.24 2.77; H7 3.55 -0.34 2.77; H8 2.05 0.01 3.68; H9 2.87 1.32 2.75; O10 1.84 -0.11 1.62; Zr(s) -0.27 0.21 -1.49; Al(s) -0.74 2.68 0.04; Al(s) -2.77 0.70 -0.01; Al(s) 2.44 -0.28 -0.16; Al(s) 0.30 -2.40 -0.33"}, "run_times": ["a search for a fragment's poses with the learned potential PET-MAD (94 atoms): 959 s on 16 vCPUs (Intel Xeon).", "relaxations with a learned potential, and not DFT (94 atoms): 30 s on one shared H100.", "rev-vdW-DF2 relaxation of a slab, 5 runs (84 to 94 atoms): 34 to 449 s each on 16 vCPUs (AMD EPYC, Intel Xeon).", "rev-vdW-DF2 single point on a slab, with a search for lower electronic states, 4 runs (84 to 94 atoms): 63 to 848 s each on 16 vCPUs (AMD EPYC, Intel Xeon).", "r²SCAN+rVV10 single point on a slab, with a search for lower electronic states, 2 runs (84 to 94 atoms): 99 to 226 s each on 16 vCPUs (AMD EPYC, Intel Xeon).", "optB88-vdW single point on a slab, with a search for lower electronic states, 2 runs (84 to 94 atoms): 44 to 56 s each on 16 vCPUs (AMD EPYC).", "RPBE single point on a slab, with a search for lower electronic states, 2 runs (84 to 94 atoms): 31 to 244 s each on 16 vCPUs (AMD EPYC, Intel Xeon).", "rev-vdW-DF2 force constants of an adsorbate by finite differences in the DFT code, 2 runs (94 atoms): 509 to 536 s each on 16 vCPUs (AMD EPYC, Intel Xeon)."]}